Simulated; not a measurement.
{"formula": "Sc2Ta3Ge4", "space_group": "P2_1/c", "property": "orbital make-up of the electronic states", "method": {"name": "r²SCAN, with Löwdin's projections of the states", "program": "our DFT code", "known_error": "In our tests on 61 crystals, our DFT code and VASP agreed within 0.05 eV on a centre and 1 point on a share nine times in ten, but another choice of orbitals often changes a share by 10 to 60% of itself, and typically moves a centre by 0.1 eV, or by 0.3 for an early metal's d and 0.7 for a metal's p."}, "notes": ["Our DFT code projects the states on free atoms' orbitals, made orthogonal by Löwdin's method, and our own script averages over energy, so counts and shares are approximate.", "A shell's centre is the mean energy of the middle 80% of its filled states, over all its element's atoms, and its marks are the means around their 10% and 90% points. Its count includes its share of the bonds, so a formally empty shell has one too.", "Energies are from the Fermi level, and states are counted down to −17 eV. A shell may have gaps between its marks, so its centre is a mean and needn't be a level. Weight in a distant band can pull a mark far out, and the centre too.", "Densities of states are of both spins, and are converged to about 5%, except beside narrow peaks and in dips. Those at the Fermi level are averaged over about 0.1 eV, so beside a steep edge they take in its tail.", "The rest of the states lies in shells that aren't named, such as most elements' outer s, or in no orbital, as between the atoms. Most metals' empty p shells aren't projected on, so their neighbours' counts and shares take in part of that weight.", "The d shell of Sc is wide enough to take in part of the neighbours' states, so its weight in the filled states and at the Fermi level can be too high.", "These states are calculated without spin–orbit coupling, which would split Ta 5d."], "values": {"filled_shells": {"Sc 3d": {"electrons_per_atom": 1.9, "centre_eV": -1.96, "lower_mark_eV": -6.3, "upper_mark_eV": -0.3}, "Ta 5d": {"electrons_per_atom": 4.2, "centre_eV": -2.43, "lower_mark_eV": -6.5, "upper_mark_eV": -0.5}, "Ge 4s": {"electrons_per_atom": 1.3, "centre_eV": -9.44, "lower_mark_eV": -11.2, "upper_mark_eV": -6.0}, "Ge 4p": {"electrons_per_atom": 3.0, "centre_eV": -3.48, "lower_mark_eV": -6.4, "upper_mark_eV": -1.5}}, "states_at_the_fermi_level_per_eV_per_atom": 0.39, "mean_states_per_eV_per_atom_in_ranges_from_the_fermi_level": {"−1.5 to 0 eV": 0.56, "−0.3 to 0 eV": 0.46, "0 to 0.3 eV": 0.32, "0 to 1.5 eV": 0.37}, "shares_at_the_fermi_level_percent": {"Ta 5d": 55, "Sc 3d": 28, "Ge 4p": 12, "Ge 4s": 1, "the rest": 5}, "states_at_the_fermi_level_per_eV_per_atom_of_its_element": {"Sc 3d": 0.48, "Ta 5d": 0.63, "Ge 4s": 0.006, "Ge 4p": 0.1}}, "structure": {"cell": {"a": 6.987, "b": 6.986, "c": 6.823, "beta": 109.66}, "sites": [["Sc", "4e", 0.3151, 0.1711, 0.4449], ["Ta", "2a", 0, 0, 0], ["Ta", "4e", 0.2465, 0.6789, 0.2557], ["Ge", "4e", 0.019, 0.1325, 0.636], ["Ge", "4e", 0.4191, 0.5299, 0.6504]], "relaxed_in": "r²SCAN", "starting_structure": "a calculated one from the Alexandria database"}, "ground_state": {"method": "r²SCAN", "program": "our DFT code", "energy_above_hull_meV_per_atom": 0, "magnetic_order": "none"}, "notes_on_the_results": {"notes": ["Within 1.5 eV of the Fermi level the density of states, per eV and atom and averaged over about 0.1 eV, is highest (0.73) at the lower end of that range. Within 1.5 eV of the Fermi level it is lowest (0.095) at +0.45 eV."]}, "run_times": {"this_property": ["Our DFT code, r²SCAN single point with density of states (18 atoms, 180 k-points, 10×10×10 k-mesh for the density of states): 1.9 min on 16 vCPUs (Intel Xeon)."]}}